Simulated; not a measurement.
{"formula": "HfTiFe2Co2Al2", "space_group": "P-4m2", "property": "Mössbauer parameters", "of": {"nucleus": "57Fe"}, "method": {"name": "r²SCAN", "program": "dft", "known_error": "In our tests its isomer shifts missed 37 measured ones by 0.07 mm/s on average, and its splittings were typically a quarter off, but far more in FeSi, FeP and FeSe and where d orbitals are nearly degenerate."}, "notes": ["The parameters are for atoms at rest. Velocities are for the γ ray of 14.41 keV. The splitting has the sign of eQVzz, for the excited level's tabulated quadrupole moment Q of +160 mb (Stone, IAEA, INDC(NDS)-0833, 2021).", "The isomer shift is against α-iron, at room temperature, from the density at the nucleus by a straight line that is fitted to the measured shifts of 37 sites.", "Spin–orbit coupling is left out, which can move the gradients at and beside Hf. In our tests it moved some heavy elements' by next to nothing, and Bi's in Bi₂Se₃ by over half.", "The remaining notes are on the crystal's structure and ground state.", "r²SCAN puts the magnetic metals Cr, Fe and Co too low in energy beside many of their compounds, so one that has been made can seem unstable, most of all where that element is among its competing phases.", "In an intermetallic compound, boride, carbide or silicide of a transition metal, the gap in r²SCAN can be too wide as well as too narrow."], "structure": {"cell": {"a": 4.146, "c": 5.877}, "sites": [["Hf", "1a", 0, 0, 0], ["Ti", "1c", 0.5, 0.5, 0.5], ["Fe", "2g", 0, 0.5, 0.2602], ["Co", "2g", 0, 0.5, 0.7412], ["Al", "1b", 0.5, 0.5, 0], ["Al", "1d", 0, 0, 0.5]], "relaxed_in": "r²SCAN", "starting_structure": "a calculated one from the Open Quantum Materials Database"}, "values": {"sites": {"Fe": {"isomer_shift_mm_per_s": 0.07, "quadrupole_splitting_mm_per_s": -0.06, "Vzz_1e21_V_per_m2": -0.31, "asymmetry": 0.76, "Vzz_axis": "at right angles to c"}}}, "ground_state": {"method": "r²SCAN", "program": "dft", "energy_above_hull_meV_per_atom": 56, "magnetic_order": "none"}, "notes_on_the_results": {"notes": ["By Löwdin's projections, Fe's d orbitals hold 7.07 electrons, and dxy + dx²−y² − (dxz + dyz)/2 − dz² is −0.02, with z along the axis of Vzz. These counts move charge from anions to cations, so they compare only between sites with like neighbours, and to about 0.03 electron. A positive imbalance makes Vzz more positive, but uneven p orbitals, which aren't counted, often outweigh it."]}, "run_times": {"this_property": ["r²SCAN single point with electric field gradients (8 atoms, 392 k-points): 17 s on 4 vCPUs (AMD EPYC).", "r²SCAN single point (8 atoms, 392 k-points): 20 s on 4 vCPUs (AMD EPYC).", "Together these used 2.5 vCPU-minutes."]}}